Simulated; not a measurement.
{"formula": "SrMgAu11", "space_group": "C2/m", "property": "optical response and colour of a metal", "method": {"name": "r²SCAN", "program": "dft", "known_error": "In our tests on 21 metals, its reflectance near 633 nm missed the measured one by 4 percentage points in the median, but by 19 to 28 in copper, TiN and AuAl₂, and in an earlier test by 38 in VN."}, "notes": ["The spectrum is that of independent particles, without local fields or spin–orbit coupling. The free electrons' damping isn't calculated, but taken as 0.1 eV. The transitions between bands are smeared by 0.1 eV, and their lifetimes, which would smooth peaks and dips, are left out.", "A reflectance is a flat surface's at normal incidence, and the colour is that of its mirror reflection in daylight. They and ε are means over polarisations. The film is free-standing and has that mean ε, and the sunlight is AM1.5G. The sphere is far smaller than the wavelength, and a value for a range is a mean over photon energy.", "r²SCAN puts the filled d bands of Au too high, so any transitions from them begin too low, in a true metal by some tenths of an eV.", "The lowest plasmon is taken as the first energy at which ε₁ rises through zero with an ε₂ under 2, or under 5 if that zero is sharp."], "values": {"unscreened_plasma_energy_of_free_electrons_eV": 5.22, "least_unscreened_plasma_energy_over_polarisations_eV": 4.7, "polarisation_of_plasmon_and_onset": "in the direction in which the crystal conducts best", "lowest_plasmon_eV": null, "interband_onset_eV": null, "reflectance_percent": {"450 nm": 49, "550 nm": 70, "633 nm": 74, "650 nm": 75}, "permittivity_at_633_nm": {"ε1": -14, "ε2": 13}, "interband_ε2": {"0.5 eV": 76, "0.75 eV": 53, "1 eV": 47, "1.25 eV": 37, "1.5 eV": 25, "2 eV": 12, "3 eV": 7.4, "5 eV": 4.9}, "plasmonic_quality_−ε1/ε2_at_633_nm": 1.1, "colour_CIELAB": {"L*": 86, "a*": -1, "b*": 17, "C*": 17}, "sunlight_absorbed_by_an_opaque_piece_percent": 29, "daylight_through_a_10_nm_film_percent": 37, "width_of_hyperbolic_range_eV": 0.0, "absorption_of_a_small_sphere_in_water_um2_per_um3": {"400 to 700 nm": 27, "700 to 1350 nm": 3.3}, "mean_interband_ε2_from_800_to_2500_nm": 45}, "structure": {"cell": {"a": 5.595, "b": 13.181, "c": 7.357, "beta": 112.51}, "sites": [["Sr", "2a", 0, 0, 0], ["Mg", "2c", 0, 0, 0.5], ["Au", "2d", 0, 0.5, 0.5], ["Au", "4e", 0.25, 0.25, 0], ["Au", "8j", 0.1181, 0.3921, 0.2218], ["Au", "8j", 0.1644, 0.1721, 0.3503]], "relaxed_in": "r²SCAN", "starting_structure": "a calculated one from the Alexandria database"}, "ground_state": {"method": "r²SCAN", "program": "dft", "energy_above_hull_meV_per_atom": 34, "magnetic_order": "none"}, "notes_on_the_results": {"notes": ["The free electrons' plasma energy is 5.22 eV (5.9 at 54° from a, 4.9 along b and 4.7 at 32° from c). The plasmon is given for light polarised in the direction in which the crystal conducts best. That polarisation's ε₁ first rises through zero at 6.44 eV, but with an ε₂ of 3.2 that is too damped to count as a plasmon. With such a loss a zero counts only if its width is under a fifth of its energy, and this one's width is 5.82 eV. That polarisation has no plasmon up to 22 eV.", "For light polarised in the direction in which the crystal conducts best, the ε₂ of the transitions between bands is already over 1 at 0.3 eV, the lowest energy that is looked at, so no onset is given.", "At 633 nm, depending on the polarisation, the reflectance runs from 69 to 78%, a contrast of 9 points.", "The absorption of a small sphere of it in water has no strong, clear peak between 0.5 and 5 eV, but rises to 91 μm² per μm³ by 5 eV. The sphere's plasmon needs ε₁ near −3.5 and a small ε₂.", "From 6.37 eV to 6.75 eV, ε₁ is negative for one polarisation and positive for another. But to count as hyperbolic it has to be larger in size than ε₂ in both, and no such range is 0.05 eV wide. Within that stretch it comes nearest at 6.55 eV, where ε is −0.16 + 3.0i at 11° from a and 0.17 + 3.2i at 33° from c."]}, "run_times": {"this_property": ["r²SCAN single point with independent-particle optics (13 atoms, 240 k-points, 194 bands, k·p interpolation between the k-points): 2.0 min on 16 vCPUs (Intel Xeon)."]}}